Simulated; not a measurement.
{"formula": "Hf4Co2IrCu", "space_group": "R-3m", "property": "magnetic moments under pressure", "method": {"name": "r²SCAN, from cells of slightly less and more volume with the shape and atoms relaxed, at 0 K", "program": "dft", "known_error": "In our tests of r²SCAN on three strongly magnetic metals, the net moment's fall with pressure was within 12% of the measured one in two of them, but three times too small in YFe₂, and in 29 crystals whose d ln m/d ln V was 1 or more, another meta-GGA found no magnetic order in half, and typically differed by a factor of two in the rest."}, "notes": ["The values leave out spin–orbit coupling.", "The remaining notes are on the crystal's structure and ground state.", "r²SCAN puts the magnetic metals Cr, Fe and Co too low in energy beside many of their compounds, so one that has been made can seem unstable, most of all where that element is among its competing phases.", "r²SCAN can give a metal moments that are too large, or that the real one lacks, and can choose the wrong order."], "values": {"log_moment_slope_with_log_volume": 1.62, "hydrostatic_bulk_modulus_GPa": 163}, "structure": {"cell": {"a": 4.533, "c": 22.29}, "sites": [["Hf", "6c", 0, 0, 0.1263], ["Hf", "6c", 0, 0, 0.3762], ["Co", "6c", 0, 0, 0.2495], ["Ir", "3a", 0, 0, 0], ["Cu", "3b", 0, 0, 0.5]], "relaxed_in": "r²SCAN", "starting_structure": "a calculated one from the Alexandria database"}, "ground_state": {"method": "r²SCAN", "program": "dft", "energy_above_hull_meV_per_atom": 23, "magnetic_order": "ferromagnetic"}, "notes_on_the_results": {"notes": ["With 2% less and more volume (steps of 0.02 in ln V), and the shape and atoms relaxed, in the same magnetic order, the pressure changes by +3.40 and −3.14 GPa, which is a bulk modulus of 163 GPa. Each 1% of volume changes a by 0.33% and c by 0.35%.", "The integral of the spin density's size, which is 0.58 μB per atom, changes by −3.32% when squeezed and by +3.16% when stretched, so d ln m/d ln V is 1.62. The net moment changes by +0.007 and −0.003 μB per formula unit."]}, "run_times": {"this_property": ["r²SCAN relaxation in a fixed cell, 5 runs (8 atoms, 864 k-points, spin-polarised): from 18 s (2 steps) to 56 s (3 steps) on 16 vCPUs, summing to 3.1 min."]}}